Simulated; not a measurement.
{"formula": "Cu2CdGeTe2S2", "space_group": "C2", "property": "point defect", "of": {"defect": "S on Te's site"}, "method": {"name": "r²SCAN supercell at one k-point, searched from several starting structures in PBEsol, corrected for its size, and set against HSE06's band edges", "program": "VASP 6.6.1, with our DFT code for the band edges and the permittivity, and pydefect 0.10.1 for the correction"}, "notes": ["Charges from +2 to −4 were calculated, in a supercell of 48 atoms whose images lie 10.8 Å apart. There, at one mean-value k-point, away from Γ, VASP relaxed 24 defect structures with PBEsol, and then, with r²SCAN, the best at each charge that the defect held. A relaxation stops, often at its first step in the second functional, once it is predicted to gain under 4 meV more in the first or 8 meV in the second, and that gain is counted. One that runs out of steps may have up to 50 meV left. The size correction (after Kumagai and Oba) uses a static permittivity of 12.1 to 13.6 by axis, from our DFT code's perturbation theory with r²SCAN. That functional gives this crystal a direct gap of only 0.41 eV, so the permittivity is a rough one, from a coarse k-mesh that avoids the points of high symmetry.", "The remaining notes are on the crystal's structure and ground state.", "r²SCAN puts Cu's and Ag's filled d levels too high, so such a compound's gap is typically 0.6 to 1.1 eV too narrow, and can close."], "caution": "Some of these results are doubtful; see the notes after them.", "values": {"host_band_gap_eV": 1.04, "stable_charges": [0], "transition_levels": [], "formation_energy_with_fermi_level_at_valence_band_top_eV": {"0": 0.17, "-1": 1.68, "-2": 2.81}, "formation_energy_with_fermi_level_in_mid_gap_eV": 0.17, "growth_for_these_energies": {"favours_the_defect": "most", "chemical_potentials_from_elements_at_0_K_eV": {"S": -0.58, "Te": 0.0}, "in_equilibrium_with": ["the phases into which the crystal would decompose, in its place", "solid Cu₅Ge₂S₇ (structure by analogy)", "solid Cu₅Ge₂Te₇ (structure by analogy)"]}}, "structure": {"cell": {"a": 12.505, "b": 5.831, "c": 5.839, "beta": 116.08}, "sites": [["Cu", "4c", 0.2502, 0, 0.3031], ["Cd", "2a", 0, 0.479, 0], ["Ge", "2b", 0, 0.0397, 0.5], ["Te", "4c", 0.142, 0.7794, 0.8721], ["S", "4c", 0.1306, 0.2427, 0.3984]], "relaxed_in": "r²SCAN", "starting_structure": "a calculated one from the Open Quantum Materials Database"}, "ground_state": {"method": "r²SCAN", "program": "our DFT code", "energy_above_hull_meV_per_atom": 41, "magnetic_order": "none"}, "notes_on_the_results": {"notes": ["Aligned by the mean electrostatic potential, HSE06's valence-band top lies 0.51 eV below r²SCAN's, and its conduction-band bottom 0.12 eV above r²SCAN's, whose gap is 0.41 eV with the supercell's settings. These values leave out spin–orbit coupling, which narrows the ground state's gap by 0.05 eV. Unless it is said below, a deep level stays put while those edges move, so its depth changes by that edge's shift.", "The defect is neutral at every Fermi level, with no level in the gap. No negative state was found to be stable in the gap (though the crossing (0/−1) lies only 0.46 eV inside the conduction band).", "At a charge of 0, it has 1 Ge at 2.31 Å, 2 Cu at 2.35 Å and 1 Cd at 2.63 Å, where Te had 2 Cu at 2.60 Å, 1 Ge at 2.61 Å and 1 Cd at 2.82 Å.", "At a charge of −2 it or the atoms near it can rearrange, but the best such structure that was found misses being stable by 0.55 eV where it comes nearest: it has 1 Ge at 2.31 Å, 2 Cu at 2.34 Å and 1 Cd at 2.61 Å, where Te had 2 Cu at 2.60 Å, 1 Ge at 2.61 Å and 1 Cd at 2.82 Å, and lies 0.3 Å off the site.", "These energies put the crystal 41 meV per atom above its competing phases of other formulas, so it is taken as level with them, which narrows the chemical potentials' range or fixes them.", "With the Fermi level at the valence-band top, the formation energy is 4.53 eV at a charge of −3 and 6.48 eV at −4. By these runs those charges are never stable, and in a larger cell the defect may not keep them.", "At a charge of −1, where it isn't stable, the last carriers may be the band's own, which only so small a cell holds near the defect. An electron that might trap itself beside it wasn't sought. Only the nearest neighbours are listed, so longer bonds may be left out."], "on_the_method": {"known_error": "This sort of defect wasn't checked systematically, but donors' levels deeper than 0.1 eV were 0.4 eV from measured ones on average, and anion vacancies' 0.6 eV; formation energies were 0.5 eV off for Schottky and Frenkel pairs, nearly all in halides, and a like calculation of neutral oxygen vacancies was 0.8 eV off."}}, "run_times": {"this_property": ["Our DFT code, r²SCAN single point (8 atoms, 48 k-points): 9 s on 4 vCPUs (AMD EPYC).", "Our DFT code, HSE06 single point with band energies (8 atoms, 75 k-points, bands at 1 k-point): 76 s on 16 vCPUs (AMD EPYC).", "Our DFT code, r²SCAN single point with band energies (8 atoms, 5×5×5 k-mesh, bands at 4 k-points): 16 s on 4 vCPUs (AMD EPYC).", "Our DFT code, r²SCAN DFPT permittivity and Born charges with their ground state (8 atoms, 48 k-points): 2.9 min on 16 vCPUs (AMD EPYC).", "Our DFT code, r²SCAN DFPT Γ-point phonons with their ground state (8 atoms, 48 k-points): 14 min on 16 vCPUs (AMD EPYC).", "pydefect, finite-size charge corrections, 25 runs: 2 to 3 s each on 4 vCPUs (AMD EPYC), summing to 62 s.", "Its runs, timed or not, include those on the perfect crystal, and any on an element, but not those behind its hull of competing phases."]}}